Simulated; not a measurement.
{"formula": "MgScInI6", "space_group": "P312", "property": "orbital make-up of the electronic states", "method": {"name": "r²SCAN+rVV10, with Löwdin's projections of the states", "program": "our DFT code", "known_error": "In our tests on 61 crystals, our DFT code and VASP agreed within 0.05 eV on a centre and 1 point on a share nine times in ten, but another choice of orbitals often changes a share by 10 to 60% of itself, and typically moves a centre by 0.1 eV, or by 0.3 for an early metal's d and 0.7 for a metal's p."}, "notes": ["Our DFT code projects the states on free atoms' orbitals, made orthogonal by Löwdin's method, and our own script averages over energy, so counts and shares are approximate.", "A shell's centre is the mean energy of the middle 80% of its filled states, over all its element's atoms, and its marks are the means around their 10% and 90% points. Its count includes its share of the bonds, so a formally empty shell has one too.", "Energies are from the valence-band top, and states are counted down to −17 eV. A shell may have gaps between its marks, so its centre is a mean and needn't be a level. Weight in a distant band can pull a mark far out, and the centre too.", "The shares of the highest filled and the lowest empty state are means over any states that are degenerate with them. Those within 0.3 eV can differ, since a flatter band nearby can outweigh that state.", "The rest of the states lies in shells that aren't named, such as most elements' outer s, or in no orbital, as between the atoms. Most metals' empty p shells aren't projected on, so their neighbours' counts and shares take in part of that weight.", "The d shell of Sc is wide enough to take in part of the neighbours' states, so its weight in the filled states can be too high.", "These states are calculated without spin–orbit coupling, which would split I 5p and In 5p.", "The remaining notes are on the crystal's structure and ground state.", "The gap of a halide in r²SCAN+rVV10 is typically 25 to 35% too narrow, by our tests."], "values": {"filled_shells": {"Sc 3d": {"electrons_per_atom": 1.6, "centre_eV": null, "lower_mark_eV": null, "upper_mark_eV": -1.4}, "In 5s": {"electrons_per_atom": 1.9, "centre_eV": -2.87, "lower_mark_eV": -4.9, "upper_mark_eV": -0.3}, "In 5p": {"electrons_per_atom": 1.0, "centre_eV": null, "lower_mark_eV": null, "upper_mark_eV": -1.8}, "I 5p": {"electrons_per_atom": 5.4, "centre_eV": -2.42, "lower_mark_eV": -3.9, "upper_mark_eV": -1.2}}, "shares_within_0.3_eV_of_the_valence_band_top_percent": {"I 5p": 55, "In 5s": 37, "Sc 3d": 4, "the rest": 3}, "shares_within_0.3_eV_of_the_conduction_band_bottom_percent": {"Sc 3d": 85, "I 5p": 7, "In 5p": 3, "the rest": 4}, "shares_of_the_highest_filled_state_percent": {"I 5p": 57, "In 5s": 39, "the rest": 3}, "shares_of_the_lowest_empty_state_percent": {"Sc 3d": 85, "In 5p": 7, "I 5p": 3, "the rest": 5}}, "structure": {"cell": {"a": 7.458, "c": 7.325}, "sites": [["Mg", "1a", 0, 0, 0], ["Sc", "1c", "1/3", "2/3", 0], ["In", "1f", "2/3", "1/3", 0.5], ["I", "6l", 0.035, 0.3358, 0.2288]], "relaxed_in": "r²SCAN+rVV10", "starting_structure": "a calculated one from the Alexandria database"}, "ground_state": {"method": "r²SCAN+rVV10", "program": "our DFT code", "energy_above_hull_meV_per_atom": 47, "magnetic_order": "none"}, "notes_on_the_results": {"notes": ["Part of Sc 3d lies far down, among the s bands, which pull its lower mark down to −7.7 eV, and can pull its centre too, which comes out at −2.70 eV, so neither is given as a value.", "Part of In 5p lies far down, among the s bands, which pull its lower mark down to −12.6 eV, and can pull its centre too, which comes out at −4.58 eV, so neither is given as a value."]}, "run_times": {"this_property": ["Our DFT code, r²SCAN+rVV10 single point with density of states (9 atoms, 4×4×4 k-mesh, 648-point k-mesh for the density of states): 43 s on 16 vCPUs (Intel Xeon)."]}}